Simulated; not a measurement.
{"formula": "Ba4La2Ti3Nb2O18", "space_group": "R-3m", "property": "band gap under pressure", "method": {"name": "r²SCAN, from cells of slightly less and more volume with the shape and atoms relaxed, at 0 K", "program": "dft", "known_error": "In our tests of r²SCAN on nine mostly stiff crystals without moments, the gap's dE/d ln V was on average 1.0 eV from the measured one and its dE/dP 7 meV per GPa, though a soft crystal's error per GPa can be many times that."}, "notes": ["The remaining notes are on the crystal's structure and ground state.", "The gap in r²SCAN is typically 20 to 30% too narrow, by our tests."], "caution": "Some of these results are doubtful; see the notes after them.", "structure": {"cell": {"a": 5.668, "c": 41.591}, "sites": [["Ba", "6c", 0, 0, 0.1879], ["Ba", "6c", 0, 0, 0.3603], ["La", "6c", 0, 0, 0.0852], ["Ti", "3a", 0, 0, 0], ["Ti", "6c", 0, 0, 0.2778], ["Nb", "6c", 0, 0, 0.4468], ["O", "18h", 0.1627, 0.8373, 0.1333], ["O", "18h", 0.163, 0.837, 0.9717], ["O", "18h", 0.1645, 0.8355, 0.2523]], "relaxed_in": "r²SCAN", "starting_structure": "a calculated one from the Materials Project"}, "values": {"gap_slope_with_pressure_meV_per_GPa": 15.4, "gap_slope_with_log_volume_eV": -2.22, "least_direct_gap_slope_with_log_volume_eV": -2.22, "hydrostatic_bulk_modulus_GPa": 144}, "ground_state": {"method": "r²SCAN", "program": "dft", "energy_above_hull_meV_per_atom": 22, "band_gap_eV": 2.74, "magnetic_order": "none"}, "notes_on_the_results": {"notes": ["With 2% less and more volume (steps of 0.02 in ln V), and the shape and atoms relaxed, the pressure changes by +3.03 and −2.75 GPa, which is a bulk modulus of 144 GPa. Each 1% of volume changes a by 0.27% and c by 0.45%.", "The r²SCAN gap changes by +44 meV when squeezed and by −45 meV when stretched, so dE/d ln V is −2.22 eV and dE/dP is 15.4 meV per GPa.", "The gap stays direct, so the least direct gap has nearly the same slope.", "Its elastic constants didn't settle whether the structure is mechanically stable, and these results are for it with its symmetry kept."]}, "run_times": {"this_property": ["r²SCAN relaxation in a fixed cell, 5 runs (29 atoms, 121 k-points): from 25 s (5 steps) to 36 s (8 steps) on 16 vCPUs (Intel Xeon), summing to 2.5 min.", "r²SCAN single point with band energies, 3 runs (29 atoms, 32 k-points, bands at 16 k-points): 10 to 16 s each on 16 vCPUs (Intel Xeon), summing to 40 s.", "Together these used 51 vCPU-minutes."]}}